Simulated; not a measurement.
{"formula": "GdRuIrSi2", "space_group": "I-4m2", "property": "plasma frequency and Fermi velocity", "method": {"name": "r²SCAN", "program": "The DFT code and BoltzTraP2 26.3.1", "known_error": "In our tests on 28 metals, its plasma frequencies missed the measured ones by 13% in the median and were mostly too high, most of all in the magnets Fe and FeSn, at 1.7 and 2.6 times the measured."}, "notes": ["BoltzTraP2 interpolated the bands from 2664 irreducible k-points. The sums over the Fermi surface are at 300 K, without spin–orbit coupling. The plasma frequency is Drude's, unscreened. All electrons are taken to have one mean free path λ, which isn't calculated. Correlations that make electrons heavier are left out.", "These are the figures of the magnetic order that is given, and can change much with that order.", "The remaining notes are on the crystal's structure and ground state.", "r²SCAN can choose the wrong magnetic order in a metal."], "structure": {"cell": {"a": 4.126, "c": 9.769}, "sites": [["Gd", "2a", 0, 0, 0], ["Ru", "2c", 0, 0.5, 0.25], ["Ir", "2d", 0, 0.5, 0.75], ["Si", "4e", 0, 0, 0.3717]], "relaxed_in": "r²SCAN", "starting_structure": "a calculated one from the Open Quantum Materials Database"}, "values": {"plasma_frequency_eV": 4.35, "rms_fermi_velocity_1e5_m_per_s": 6.21, "resistivity_times_mean_free_path_1e-16_ohm_m2": 16.8, "lowest_plasma_frequency_eV": 3.74, "highest_plasma_frequency_eV": 5.37, "resistivity_times_mean_free_path_along_best_axis_1e-16_ohm_m2": 11.2, "resistivity_times_mean_free_path_along_worst_axis_1e-16_ohm_m2": 22.3}, "ground_state": {"method": "r²SCAN", "program": "dft", "energy_above_hull_meV_per_atom": 0, "magnetic_order": "antiferromagnetic"}, "notes_on_the_results": {"notes": ["The plasma frequency is 3.74 eV in the ab plane and 5.37 along c, with a root mean square of 4.35. On their own k-mesh, these sums have 0.31 states per eV and atom at the Fermi level.", "The resistivity times λ is 22.3 × 10⁻¹⁶ Ω m² in the ab plane and 11.2 along c, with a harmonic mean of 16.8."]}, "run_times": {"this_property": ["r²SCAN single point with band energies, 12 runs (10 atoms, 576 k-points, spin-polarised): from 21 s (bands at 134 k-points) to 48 s (bands at 320 k-points) on 16 vCPUs (AMD EPYC), summing to 7.0 min.", "BoltzTraP2, band interpolation and Boltzmann transport, 4 runs (10 atoms, 12 bands): from 8 s (134 irreducible k-points) to 39 s (2,664 irreducible k-points) on 4 vCPUs (Intel Xeon), summing to 69 s.", "Together these used 1.9 vCPU-hours."]}}